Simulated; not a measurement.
{"series": "Core levels of the products of the adsorption of Hacac on H-ended Si", "what_changes": "the face", "about": "These values are gathered from the members' own records, and the series may have further members that aren't given here. A pair of members is compared in the methods that have both. The methods disagree on it if two put it in opposite orders, each by more than any stated margin, and it's otherwise too close to tell if one is within that margin. Signs are counted likewise. A percentage is null where the mean size is within the margin. Agreement between methods doesn't show that they're right.", "quantities": [{"quantity": "O 1s binding energy from the clean face's vacuum level, in eV", "methods_and_checks": ["Plane-wave PAW DFT in VASP 6.6.1, as the difference of total energies with and without a core hole, corrected on a surface for the hole's periodic images. Each functional takes the same structure, which r²SCAN+rVV10 in our DFT code relaxed, mostly from a learned potential's proposal. Each element's binding energies are tied to one measured line, so the functionals' agreement on their size shows little, and it's their changes between members that test them. The runs have a frozen core, and on our test molecules r²SCAN's 2p shifts of Al, Si, P and S were on average 6 to 7% larger than all-electron PySCF's, by up to 0.6 eV, and some metals' were off by as large a share or more. A small shift whose initial- and final-state parts nearly cancel can be off by a larger one. A member with unlike atoms of an element gives the sort that its note names. Unless the quantity names an element, that atom can be of another element from one member to the next, as the one that binds comes first. Outside metals each face has its own zero, its vacuum level, so a change of binding energy between faces includes that of their potentials, and spectra wouldn't show it as it stands. Members can differ in their site and coverage, and their own records have the known errors."], "members": [{"member": "Si(100)-(2×1), with one H on each dimer atom", "note": "1s of O in C5H9O2, bonded to C, and to Si of the surface", "r²SCAN": 536.33, "HSE06": 536.28, "PBEsol": 536.41}, {"member": "Si(110), with one H on each top Si atom", "note": "1s of O in C5H9O2, bonded to C, and to Si of the surface", "r²SCAN": 536.19, "HSE06": 536.15, "PBEsol": 536.28}, {"member": "Si(111), with one H on each top Si atom", "note": "1s of O in C5H9O2, bonded to C, and to Si of the surface", "r²SCAN": 536.37, "HSE06": 536.32, "PBEsol": 536.46}], "agreement": {"margin": 0.1, "all methods": {"on_each_member's_sign": {"agree": 3, "disagree": 0}, "on_each_pair's_order": {"agree": 2, "disagree": 0, "too_close_to_tell": 1}}, "HSE06 against r²SCAN": {"on_each_member's_sign": {"agree": 3, "disagree": 0}, "on_each_pair's_order": {"agree": 2, "disagree": 0, "too_close_to_tell": 1}, "mean_difference": -0.0467, "mean_absolute_difference_as_percent_of_the_mean_size": 0.0, "mean_absolute_difference_in_changes_between_members_as_percent_of_their_mean_size": 5.6}, "PBEsol against r²SCAN": {"on_each_member's_sign": {"agree": 3, "disagree": 0}, "on_each_pair's_order": {"agree": 2, "disagree": 0, "too_close_to_tell": 1}, "mean_difference": 0.0867, "mean_absolute_difference_as_percent_of_the_mean_size": 0.0, "mean_absolute_difference_in_changes_between_members_as_percent_of_their_mean_size": 5.6}}}, {"quantity": "shift from free Hacac's O bonded to C, in eV", "methods_and_checks": ["Plane-wave PAW DFT in VASP 6.6.1, as the difference of total energies with and without a core hole, corrected on a surface for the hole's periodic images. Each functional takes the same structure, which r²SCAN+rVV10 in our DFT code relaxed, mostly from a learned potential's proposal. Each element's binding energies are tied to one measured line, so the functionals' agreement on their size shows little, and it's their changes between members that test them. The runs have a frozen core, and on our test molecules r²SCAN's 2p shifts of Al, Si, P and S were on average 6 to 7% larger than all-electron PySCF's, by up to 0.6 eV, and some metals' were off by as large a share or more. A small shift whose initial- and final-state parts nearly cancel can be off by a larger one. A member with unlike atoms of an element gives the sort that its note names. Unless the quantity names an element, that atom can be of another element from one member to the next, as the one that binds comes first. Outside metals each face has its own zero, its vacuum level, so a change of binding energy between faces includes that of their potentials, and spectra wouldn't show it as it stands. Members can differ in their site and coverage, and their own records have the known errors."], "members": [{"member": "Si(100)-(2×1), with one H on each dimer atom", "note": "1s of O in C5H9O2, bonded to C, and to Si of the surface; counted from free Hacac's O bonded to C", "HSE06": -0.91, "PBEsol": -0.91}, {"member": "Si(110), with one H on each top Si atom", "note": "1s of O in C5H9O2, bonded to C, and to Si of the surface; counted from free Hacac's O bonded to C", "HSE06": -1.03, "PBEsol": -1.05}, {"member": "Si(111), with one H on each top Si atom", "note": "1s of O in C5H9O2, bonded to C, and to Si of the surface; counted from free Hacac's O bonded to C", "HSE06": -0.86, "PBEsol": -0.87}]}, {"quantity": "C 1s binding energy from the clean face's vacuum level, in eV", "methods_and_checks": ["Plane-wave PAW DFT in VASP 6.6.1, as the difference of total energies with and without a core hole, corrected on a surface for the hole's periodic images. Each functional takes the same structure, which r²SCAN+rVV10 in our DFT code relaxed, mostly from a learned potential's proposal. Each element's binding energies are tied to one measured line, so the functionals' agreement on their size shows little, and it's their changes between members that test them. The runs have a frozen core, and on our test molecules r²SCAN's 2p shifts of Al, Si, P and S were on average 6 to 7% larger than all-electron PySCF's, by up to 0.6 eV, and some metals' were off by as large a share or more. A small shift whose initial- and final-state parts nearly cancel can be off by a larger one. A member with unlike atoms of an element gives the sort that its note names. Unless the quantity names an element, that atom can be of another element from one member to the next, as the one that binds comes first. Outside metals each face has its own zero, its vacuum level, so a change of binding energy between faces includes that of their potentials, and spectra wouldn't show it as it stands. Members can differ in their site and coverage, and their own records have the known errors."], "members": [{"member": "Si(100)-(2×1), with one H on each dimer atom", "note": "1s of C in C5H9O2, bonded to H, O and 2 C", "r²SCAN": 290.96, "HSE06": 291.02, "PBEsol": 290.93}, {"member": "Si(110), with one H on each top Si atom", "note": "1s of C in C5H9O2, bonded to H, O and 2 C", "r²SCAN": 291.12, "HSE06": 291.19, "PBEsol": 291.1}, {"member": "Si(111), with one H on each top Si atom", "note": "1s of C in C5H9O2, bonded to H, O and 2 C", "r²SCAN": 291.06, "HSE06": 291.12, "PBEsol": 291.04}], "agreement": {"margin": 0.1, "all methods": {"on_each_member's_sign": {"agree": 3, "disagree": 0}, "on_each_pair's_order": {"agree": 1, "disagree": 0, "too_close_to_tell": 2}}, "HSE06 against r²SCAN": {"on_each_member's_sign": {"agree": 3, "disagree": 0}, "on_each_pair's_order": {"agree": 1, "disagree": 0, "too_close_to_tell": 2}, "mean_difference": 0.0633, "mean_absolute_difference_as_percent_of_the_mean_size": 0.0, "mean_absolute_difference_in_changes_between_members_as_percent_of_their_mean_size": 6.2}, "PBEsol against r²SCAN": {"on_each_member's_sign": {"agree": 3, "disagree": 0}, "on_each_pair's_order": {"agree": 1, "disagree": 0, "too_close_to_tell": 2}, "mean_difference": -0.0233, "mean_absolute_difference_as_percent_of_the_mean_size": 0.0, "mean_absolute_difference_in_changes_between_members_as_percent_of_their_mean_size": 6.2}}}, {"quantity": "shift from free Hacac's C bonded to O and 2 C, in eV", "methods_and_checks": ["Plane-wave PAW DFT in VASP 6.6.1, as the difference of total energies with and without a core hole, corrected on a surface for the hole's periodic images. Each functional takes the same structure, which r²SCAN+rVV10 in our DFT code relaxed, mostly from a learned potential's proposal. Each element's binding energies are tied to one measured line, so the functionals' agreement on their size shows little, and it's their changes between members that test them. The runs have a frozen core, and on our test molecules r²SCAN's 2p shifts of Al, Si, P and S were on average 6 to 7% larger than all-electron PySCF's, by up to 0.6 eV, and some metals' were off by as large a share or more. A small shift whose initial- and final-state parts nearly cancel can be off by a larger one. A member with unlike atoms of an element gives the sort that its note names. Unless the quantity names an element, that atom can be of another element from one member to the next, as the one that binds comes first. Outside metals each face has its own zero, its vacuum level, so a change of binding energy between faces includes that of their potentials, and spectra wouldn't show it as it stands. Members can differ in their site and coverage, and their own records have the known errors."], "members": [{"member": "Si(100)-(2×1), with one H on each dimer atom", "note": "1s of C in C5H9O2, bonded to H, O and 2 C; counted from free Hacac's C bonded to O and 2 C (the one at 292.87 eV in r²SCAN, 1.25, 1.43 and 1.50 Å from its heavy neighbours)", "r²SCAN": -1.91, "HSE06": -2.06, "PBEsol": -1.91}, {"member": "Si(110), with one H on each top Si atom", "note": "1s of C in C5H9O2, bonded to H, O and 2 C; counted from free Hacac's C bonded to O and 2 C (the one at 292.87 eV in r²SCAN, 1.25, 1.43 and 1.50 Å from its heavy neighbours)", "r²SCAN": -1.75, "HSE06": -1.89, "PBEsol": -1.74}, {"member": "Si(111), with one H on each top Si atom", "note": "1s of C in C5H9O2, bonded to H, O and 2 C; counted from free Hacac's C bonded to O and 2 C (the one at 292.87 eV in r²SCAN, 1.25, 1.43 and 1.50 Å from its heavy neighbours)", "r²SCAN": -1.8, "HSE06": -1.96, "PBEsol": -1.8}], "agreement": {"margin": 0.1, "all methods": {"on_each_member's_sign": {"agree": 3, "disagree": 0}, "on_each_pair's_order": {"agree": 1, "disagree": 0, "too_close_to_tell": 2}}, "HSE06 against r²SCAN": {"on_each_member's_sign": {"agree": 3, "disagree": 0}, "on_each_pair's_order": {"agree": 1, "disagree": 0, "too_close_to_tell": 2}, "mean_difference": -0.15, "mean_absolute_difference_as_percent_of_the_mean_size": 8.2, "mean_absolute_difference_in_changes_between_members_as_percent_of_their_mean_size": 12.5}, "PBEsol against r²SCAN": {"on_each_member's_sign": {"agree": 3, "disagree": 0}, "on_each_pair's_order": {"agree": 2, "disagree": 0, "too_close_to_tell": 1}, "mean_difference": 0.00333, "mean_absolute_difference_as_percent_of_the_mean_size": 0.2, "mean_absolute_difference_in_changes_between_members_as_percent_of_their_mean_size": 6.3}}}, {"quantity": "shift from free Hacac's O bonded to H and C, in eV", "methods_and_checks": ["Plane-wave PAW DFT in VASP 6.6.1, as the difference of total energies with and without a core hole, corrected on a surface for the hole's periodic images. Each functional takes the same structure, which r²SCAN+rVV10 in our DFT code relaxed, mostly from a learned potential's proposal. Each element's binding energies are tied to one measured line, so the functionals' agreement on their size shows little, and it's their changes between members that test them. The runs have a frozen core, and on our test molecules r²SCAN's 2p shifts of Al, Si, P and S were on average 6 to 7% larger than all-electron PySCF's, by up to 0.6 eV, and some metals' were off by as large a share or more. A small shift whose initial- and final-state parts nearly cancel can be off by a larger one. A member with unlike atoms of an element gives the sort that its note names. Unless the quantity names an element, that atom can be of another element from one member to the next, as the one that binds comes first. Outside metals each face has its own zero, its vacuum level, so a change of binding energy between faces includes that of their potentials, and spectra wouldn't show it as it stands. Members can differ in their site and coverage, and their own records have the known errors."], "members": [{"member": "Si(100)-(2×1), with one H on each dimer atom", "note": "1s of O in C5H9O2, bonded to H and C; counted from free Hacac's O bonded to H and C", "r²SCAN": -1.33, "HSE06": -1.36, "PBEsol": -1.39}, {"member": "Si(110), with one H on each top Si atom", "note": "1s of O in C5H9O2, bonded to H and C; counted from free Hacac's O bonded to H and C", "r²SCAN": -0.92, "HSE06": -0.94, "PBEsol": -0.98}, {"member": "Si(111), with one H on each top Si atom", "note": "1s of O in C5H9O2, bonded to H and C; counted from free Hacac's O bonded to H and C", "r²SCAN": -1.31, "HSE06": -1.33, "PBEsol": -1.35}], "agreement": {"margin": 0.1, "all methods": {"on_each_member's_sign": {"agree": 3, "disagree": 0}, "on_each_pair's_order": {"agree": 2, "disagree": 0, "too_close_to_tell": 1}}, "HSE06 against r²SCAN": {"on_each_member's_sign": {"agree": 3, "disagree": 0}, "on_each_pair's_order": {"agree": 2, "disagree": 0, "too_close_to_tell": 1}, "mean_difference": -0.0233, "mean_absolute_difference_as_percent_of_the_mean_size": 2.0, "mean_absolute_difference_in_changes_between_members_as_percent_of_their_mean_size": 2.4}, "PBEsol against r²SCAN": {"on_each_member's_sign": {"agree": 3, "disagree": 0}, "on_each_pair's_order": {"agree": 2, "disagree": 0, "too_close_to_tell": 1}, "mean_difference": -0.0533, "mean_absolute_difference_as_percent_of_the_mean_size": 4.5, "mean_absolute_difference_in_changes_between_members_as_percent_of_their_mean_size": 4.9}}}, {"quantity": "shift from free Hacac's C bonded to H and 2 C, in eV", "methods_and_checks": ["Plane-wave PAW DFT in VASP 6.6.1, as the difference of total energies with and without a core hole, corrected on a surface for the hole's periodic images. Each functional takes the same structure, which r²SCAN+rVV10 in our DFT code relaxed, mostly from a learned potential's proposal. Each element's binding energies are tied to one measured line, so the functionals' agreement on their size shows little, and it's their changes between members that test them. The runs have a frozen core, and on our test molecules r²SCAN's 2p shifts of Al, Si, P and S were on average 6 to 7% larger than all-electron PySCF's, by up to 0.6 eV, and some metals' were off by as large a share or more. A small shift whose initial- and final-state parts nearly cancel can be off by a larger one. A member with unlike atoms of an element gives the sort that its note names. Unless the quantity names an element, that atom can be of another element from one member to the next, as the one that binds comes first. Outside metals each face has its own zero, its vacuum level, so a change of binding energy between faces includes that of their potentials, and spectra wouldn't show it as it stands. Members can differ in their site and coverage, and their own records have the known errors."], "members": [{"member": "Si(100)-(2×1), with one H on each dimer atom", "note": "1s of C in C5H9O2, bonded to H and 2 C; counted from free Hacac's C bonded to H and 2 C", "r²SCAN": -1.81, "HSE06": -1.8, "PBEsol": -1.83}, {"member": "Si(110), with one H on each top Si atom", "note": "1s of C in C5H9O2, bonded to H and 2 C; counted from free Hacac's C bonded to H and 2 C", "r²SCAN": -1.45, "HSE06": -1.43, "PBEsol": -1.47}, {"member": "Si(111), with one H on each top Si atom", "note": "1s of C in C5H9O2, bonded to H and 2 C; counted from free Hacac's C bonded to H and 2 C", "r²SCAN": -1.62, "HSE06": -1.61, "PBEsol": -1.64}], "agreement": {"margin": 0.1, "all methods": {"on_each_member's_sign": {"agree": 3, "disagree": 0}, "on_each_pair's_order": {"agree": 3, "disagree": 0}}, "HSE06 against r²SCAN": {"on_each_member's_sign": {"agree": 3, "disagree": 0}, "on_each_pair's_order": {"agree": 3, "disagree": 0}, "mean_difference": 0.0133, "mean_absolute_difference_as_percent_of_the_mean_size": 0.8, "mean_absolute_difference_in_changes_between_members_as_percent_of_their_mean_size": 2.8}, "PBEsol against r²SCAN": {"on_each_member's_sign": {"agree": 3, "disagree": 0}, "on_each_pair's_order": {"agree": 3, "disagree": 0}, "mean_difference": -0.02, "mean_absolute_difference_as_percent_of_the_mean_size": 1.2, "mean_absolute_difference_in_changes_between_members_as_percent_of_their_mean_size": 0.0}}}, {"quantity": "shift from free Hacac's C bonded to 3 H and C, in eV", "methods_and_checks": ["Plane-wave PAW DFT in VASP 6.6.1, as the difference of total energies with and without a core hole, corrected on a surface for the hole's periodic images. Each functional takes the same structure, which r²SCAN+rVV10 in our DFT code relaxed, mostly from a learned potential's proposal. Each element's binding energies are tied to one measured line, so the functionals' agreement on their size shows little, and it's their changes between members that test them. The runs have a frozen core, and on our test molecules r²SCAN's 2p shifts of Al, Si, P and S were on average 6 to 7% larger than all-electron PySCF's, by up to 0.6 eV, and some metals' were off by as large a share or more. A small shift whose initial- and final-state parts nearly cancel can be off by a larger one. A member with unlike atoms of an element gives the sort that its note names. Unless the quantity names an element, that atom can be of another element from one member to the next, as the one that binds comes first. Outside metals each face has its own zero, its vacuum level, so a change of binding energy between faces includes that of their potentials, and spectra wouldn't show it as it stands. Members can differ in their site and coverage, and their own records have the known errors."], "members": [{"member": "Si(100)-(2×1), with one H on each dimer atom", "note": "1s of C in C5H9O2, bonded to 3 H and C; counted from free Hacac's C bonded to 3 H and C (the one at 290.88 eV in r²SCAN, 1.50 Å from its heavy neighbour). Of its like atoms that share a line, only the one with the hole gives the shift. They differ in the gas, so a step to another member can include a change of atom.", "r²SCAN": -1.66, "HSE06": -1.72, "PBEsol": -1.67}, {"member": "Si(110), with one H on each top Si atom", "note": "1s of C in C5H9O2, bonded to 3 H and C; counted from free Hacac's C bonded to 3 H and C (the one at 290.88 eV in r²SCAN, 1.50 Å from its heavy neighbour). Of its like atoms that share a line, only the one with the hole gives the shift. They differ in the gas, so a step to another member can include a change of atom.", "r²SCAN": -1.38, "HSE06": -1.44, "PBEsol": -1.4}, {"member": "Si(111), with one H on each top Si atom", "note": "1s of C in C5H9O2, bonded to 3 H and C; counted from free Hacac's C bonded to 3 H and C (the one at 290.88 eV in r²SCAN, 1.50 Å from its heavy neighbour). Of its like atoms that share a line, only the one with the hole gives the shift. They differ in the gas, so a step to another member can include a change of atom.", "r²SCAN": -1.51, "HSE06": -1.57, "PBEsol": -1.52}], "agreement": {"margin": 0.1, "all methods": {"on_each_member's_sign": {"agree": 3, "disagree": 0}, "on_each_pair's_order": {"agree": 3, "disagree": 0}}, "HSE06 against r²SCAN": {"on_each_member's_sign": {"agree": 3, "disagree": 0}, "on_each_pair's_order": {"agree": 3, "disagree": 0}, "mean_difference": -0.06, "mean_absolute_difference_as_percent_of_the_mean_size": 4.0, "mean_absolute_difference_in_changes_between_members_as_percent_of_their_mean_size": 0.0}, "PBEsol against r²SCAN": {"on_each_member's_sign": {"agree": 3, "disagree": 0}, "on_each_pair's_order": {"agree": 3, "disagree": 0}, "mean_difference": -0.0133, "mean_absolute_difference_as_percent_of_the_mean_size": 0.9, "mean_absolute_difference_in_changes_between_members_as_percent_of_their_mean_size": 3.6}}}, {"quantity": "shift from the substrate's own line, of a surface atom that the species has changed, in eV", "methods_and_checks": ["Plane-wave PAW DFT in VASP 6.6.1, as the difference of total energies with and without a core hole, corrected on a surface for the hole's periodic images. Each functional takes the same structure, which r²SCAN+rVV10 in our DFT code relaxed, mostly from a learned potential's proposal. Each element's binding energies are tied to one measured line, so the functionals' agreement on their size shows little, and it's their changes between members that test them. The runs have a frozen core, and on our test molecules r²SCAN's 2p shifts of Al, Si, P and S were on average 6 to 7% larger than all-electron PySCF's, by up to 0.6 eV, and some metals' were off by as large a share or more. A small shift whose initial- and final-state parts nearly cancel can be off by a larger one. A member with unlike atoms of an element gives the sort that its note names. Unless the quantity names an element, that atom can be of another element from one member to the next, as the one that binds comes first. Outside metals each face has its own zero, its vacuum level, so a change of binding energy between faces includes that of their potentials, and spectra wouldn't show it as it stands. Members can differ in their site and coverage, and their own records have the known errors."], "members": [{"member": "Si(100)-(2×1), with one H on each dimer atom", "note": "2p3/2 of surface Si bonded to 3 Si, and to O of the species", "r²SCAN": 0.89, "HSE06": 0.9, "PBEsol": 0.8}, {"member": "Si(110), with one H on each top Si atom", "note": "2p3/2 of surface Si bonded to 3 Si, and to O of the species", "HSE06": 0.86, "PBEsol": 0.76}, {"member": "Si(111), with one H on each top Si atom", "note": "2p3/2 of surface Si bonded to 3 Si, and to O of the species", "r²SCAN": 0.79, "HSE06": 0.8, "PBEsol": 0.71}]}]}